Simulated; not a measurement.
{"formula": "Tl2VCl5F", "space_group": "I4mm", "property": "band gap", "method": {"name": "HSE06, without phonons or spin–orbit coupling, but for the values that name the coupling", "program": "dft", "known_error": "In our tests on 44 magnetic insulators of 3d metals, HSE06 missed the measured gap, mostly an edge of absorption, by 0.7 eV on average, and was usually too wide."}, "notes": ["Whether the gap is direct is judged in the zone of the magnetic cell, which is twice as large as the crystal's primitive cell and folds its bands.", "HSE06 can hold up moments and open a false gap in a compound that is really a metal, as many with one d electron or a mixed valence are.", "That is with the moments along c, and is only an estimate, since a magnet's band edges may be other states in the two methods.", "The remaining notes are on the crystal's structure and ground state.", "r²SCAN+U+rVV10 can choose the wrong magnetic order, or give one to a crystal that really has none.", "A U can give moments to a compound with one d electron that really has none, as it does the metal SrVO₃, and VO₂, whose ions really pair."], "caution": "The crystal's structure or ground state is in some doubt; see the notes after the results.", "structure": {"cell": {"a": 6.993, "c": 8.933}, "sites": [["Tl", "4b", 0, 0.5, 0], ["V", "2a", 0, 0, 0.2469], ["Cl", "2a", 0, 0, 0.5001], ["Cl", "8c", 0.2373, 0.2373, 0.2491], ["F", "2a", 0, 0, 0.0491]], "relaxed_in": "r²SCAN+U+rVV10 (U = 1 eV on V)", "starting_structure": "a calculated one from the Alexandria database"}, "values": {"band_gap_eV": 1.99, "gap_type": "indirect", "least_direct_gap_eV": 2.18, "band_gap_with_spin_orbit_eV": 1.98, "sizes_of_the_largest_moments_within_atomic_spheres_μB": {"V": 0.76}}, "ground_state": {"method": "r²SCAN+U+rVV10", "program": "dft", "energy_above_hull_meV_per_atom": 18, "band_gap_eV": 0.98, "band_gap_with_spin_orbit_eV": 0.97, "magnetic_order": "antiferromagnetic", "kind_of_order_is_decided_in_this_method": false}, "notes_on_the_results": {"notes": ["The gap with spin–orbit coupling is HSE06's, less the 0.01 eV that the coupling takes from the gap in r²SCAN+U+rVV10 on this structure.", "The remaining notes are on the crystal's structure and ground state.", "The magnetic order is undecided, since the lowest states are too close to rank with confidence.", "The gap depends on the order: in r²SCAN+U+rVV10 and on the same k-points, another state, with a net moment of 1.0 μB per formula unit, has a gap that is 0.24 eV narrower."]}, "run_times": {"this_property": ["HSE06 single point (18 atoms, 32 k-points, spin-polarised): 41 s on 16 vCPUs (Intel Xeon)."]}}